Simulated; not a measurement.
{"material": "amorphous SiO₂/largely crystalline HfO₂ with an oxide layer of 50% Mg and 50% Zr", "family": "dipole layers between amorphous silica and largely crystalline hafnia", "design": {"dopant": "Zr", "codopant": "Mg", "share": 50}, "added_cations_1e14_per_cm2": {"Mg": 3.63, "Zr": 3.63}, "method": "Learned potentials made this structure. NEP89 quenched the two films, and PET-MAD relaxed them, and then, with every mass set to 25 u, melted the middle of the stack at 5000 K, held it at 3200 K for 4.5 ps, cooled it to 1400 K in 9 ps and then to 100 K, and relaxed it. r²SCAN at 500 eV (PAW, Γ point, dipole correction) then relaxed it for up to 12 steps, towards 0.12 eV/Å. Atoms tagged 0 stayed where the potentials put them, and those tagged 2 moved as one body. The undoped stacks' and crystalline oxides' values were calculated beforehand in the DFT code, with the same PAW files. A threshold shift is the vacuum step of a blank, which is the same stack with a layer of HfO₂, less this stack's.", "check_against_measurements": "This method missed its check: for six elements, differences between mean shifts were 0.32 V off, where 0.25 was allowed and predicting no change gives 0.44. That supports a large change's direction, and not its size. The other quantities are unchecked. No measured shift was compared for Zr.", "limits": "There is no silicon channel, gate metal or fixed charge, and the layer was put at the interface by hand. The potentials have no explicit long-range electrostatics. PET-MAD's energies favour large dipoles more than r²SCAN's do, so it probably exaggerates differences between layers. The slab's free faces can set its gap. The melt's height is fixed by an assumed volume for each oxide, which the added thickness mostly repeats.", "note": "This is one small glass. Its step scatters from glass to glass by 0.6 to 1.2 V, depending on the layer, so only the mean of many is a prediction. A state's shares are as the DFT code divides it among the atoms, and another division would give other shares.", "zero_of_the_shifts": "The blank only adds HfO₂ to HfO₂, which should shift nothing, yet its vacuum step lies 0.26 ± 0.05 V from that of the stack with no layer, for an unknown cause. So the zero of these shifts is unsure by about that much, and those from the blank were mostly more negative than the measured ones. This layer's mean shift is negative from the blank and positive from the stack with no layer, so the calculation doesn't show which way it moves a threshold.", "threshold_shift_of_all_cells_V": {"mean": -0.186, "standard_error": 0.068, "cells": 127, "mean_from_the_stack_with_no_layer": 0.075}, "r2SCAN": {"vacuum_step_hafnia_less_silica_eV": -0.828, "slab_gap_eV": 4.396, "highest_filled_state_shares": {"Si": 0.0, "O": 0.94, "Hf": 0.05, "Zr": 0.0, "Mg": 0.01}, "lowest_empty_state_shares": {"Si": 0.01, "O": 0.37, "Hf": 0.18, "Zr": 0.43, "Mg": 0.01}, "threshold_shift_V": -0.134, "largest_force_left_eV_per_angstrom": 0.258, "dopants": {"Mg": {"effective_coordination_number": 4.59, "oxygen_bond_angstrom": 2.077, "share_of_its_oxygens_on_Si": 0.33, "share_of_its_oxygens_on_Hf": 0.83}, "Zr": {"effective_coordination_number": 5.28, "oxygen_bond_angstrom": 2.091, "share_of_its_oxygens_on_Si": 0.39, "share_of_its_oxygens_on_Hf": 0.61}}, "Si_O_Si_bridges": 42, "oxygens_on_one_Si": 12, "O_O_bonds": 0}, "structure_from_the_learned_potentials": {"cell_angstrom": [10.5, 10.5, 28.0], "elements": "Si O Si O O Si Si O Si O O O O Si O Si O O O O Si O Si O O Si Si Si O O O O Si O O Si O O O Si O O O Si O Si O O O O O O O Si Si O O O O O O O Si Si Si O Si O O Si O O Hf Hf Hf Hf Hf O O O Hf Hf O Hf Hf O O O O O O Hf O O O O O O Hf Hf O Hf O O O O O O Hf O O O Hf O Hf O Hf Hf O O O O O Hf O Hf O O O O O Hf Hf O Hf Hf O O O O O O O O O Zr Mg O O O Zr Mg Mg O O O O Mg Zr O Zr O O O", "tags": "11110010100100000000010111100001010100101010001010110011000111111111001122212222211122112112121211111212111212122212112122121212122112212111212211111111111111111111", "positions_angstrom": [[7.746, 5.041, 8.739], [2.653, 3.888, 10.705], [3.688, 2.094, 13.798], [6.729, 6.306, 17.288], [0.617, 8.298, 5.596], [5.634, 7.336, 8.277], [6.762, 4.257, 11.43], [6.863, 6.361, 8.726], [0.122, 0.265, 11.763], [8.092, 10.269, 7.672], [0.619, 5.64, 5.732], [4.93, 7.964, 9.593], [3.835, 1.949, 5.106], [0.667, 4.243, 6.562], [4.625, 6.351, 7.451], [8.202, 0.136, 6.078], [4.425, 3.103, 7.347], [7.179, 9.641, 5.266], [0.771, 4.534, 8.16], [8.822, 2.155, 8.306], [4.677, 1.736, 8.186], [9.218, 5.689, 9.019], [8.435, 2.931, 6.94], [2.389, 8.8, 9.602], [2.942, 4.95, 15.459], [2.17, 5.321, 11.244], [3.922, 2.921, 10.925], [1.352, 7.004, 6.192], [7.817, 1.752, 5.955], [5.42, 7.312, 5.104], [9.778, 3.491, 6.24], [9.286, 10.008, 12.387], [3.579, 0.453, 5.749], [7.902, 8.188, 11.189], [2.006, 3.444, 6.129], [3.528, 8.025, 10.444], [9.753, 10.49, 5.597], [1.272, 7.04, 7.825], [3.186, 6.46, 10.752], [5.799, 8.831, 5.671], [3.857, 8.678, 11.877], [2.869, 7.014, 5.643], [3.649, 1.961, 12.192], [7.788, 0.97, 8.721], [6.238, 1.427, 8.51], [0.658, 9.84, 6.094], [9.947, 7.173, 13.126], [2.009, 0.063, 5.539], [10.401, 7.797, 9.6], [0.725, 9.852, 7.703], [7.986, 0.337, 10.213], [6.93, 0.979, 15.429], [3.978, 0.544, 7.327], [3.627, 3.347, 5.952], [1.929, 4.501, 14.308], [0.388, 10.349, 10.23], [5.976, 8.555, 7.264], [4.214, 4.76, 5.353], [7.401, 4.099, 7.463], [2.221, 2.818, 14.201], [2.089, 5.241, 12.872], [4.034, 1.954, 9.651], [9.179, 3.006, 12.469], [0.362, 6.076, 8.896], [7.874, 9.796, 11.498], [7.431, 4.057, 9.977], [0.825, 9.125, 9.211], [0.39, 4.461, 14.836], [4.566, 9.791, 5.188], [4.319, 6.324, 5.848], [10.19, 1.871, 11.829], [0.764, 5.72, 10.505], [6.861, 4.494, 21.364], [9.448, 2.741, 22.462], [4.198, 9.743, 22.455], [2.602, 4.334, 17.363], [9.45, 9.741, 22.46], [8.301, 0.994, 22.888], [5.452, 6.242, 20.879], [2.73, 6.243, 21.075], [1.614, 4.494, 21.366], [5.42, 6.325, 18.811], [3.732, 2.625, 17.281], [10.476, 2.688, 18.795], [9.447, 6.24, 22.462], [5.492, 4.497, 22.839], [4.155, 4.746, 18.55], [1.392, 4.426, 19.154], [0.241, 7.996, 22.828], [5.022, 2.899, 14.258], [3.887, 9.882, 16.922], [1.614, 7.994, 21.359], [9.029, 8.01, 15.387], [8.3, 4.494, 22.89], [4.083, 7.825, 18.358], [0.241, 4.489, 22.836], [1.37, 8.05, 19.153], [1.292, 1.06, 19.28], [2.369, 8.249, 17.181], [10.45, 9.01, 14.306], [6.606, 0.96, 19.095], [6.863, 7.989, 21.36], [1.617, 6.312, 17.308], [2.727, 2.746, 21.079], [3.721, 0.593, 14.404], [9.052, 2.558, 14.043], [9.001, 9.842, 17.306], [0.203, 2.736, 20.88], [5.159, 2.697, 18.698], [7.982, 6.24, 21.068], [1.319, 9.902, 17.364], [5.448, 2.752, 20.879], [6.864, 0.994, 21.361], [2.727, 9.745, 21.067], [10.447, 9.818, 18.804], [5.49, 0.995, 22.827], [7.81, 0.945, 17.469], [5.164, 9.673, 18.738], [8.301, 7.987, 22.888], [9.35, 4.406, 18.88], [7.976, 2.746, 21.074], [3.051, 7.998, 22.886], [6.475, 9.597, 17.119], [4.198, 2.745, 22.465], [6.564, 8.058, 19.261], [1.612, 0.994, 21.361], [9.138, 2.534, 16.855], [3.051, 0.992, 22.886], [9.388, 7.9, 18.83], [0.2, 9.745, 20.875], [5.492, 7.994, 22.831], [5.27, 10.157, 15.458], [7.858, 4.549, 17.476], [3.05, 4.497, 22.896], [4.199, 6.244, 22.464], [0.118, 6.203, 18.701], [5.45, 9.74, 20.872], [9.309, 6.067, 17.034], [9.256, 1.093, 19.004], [6.611, 4.502, 19.209], [0.206, 6.239, 20.882], [1.211, 2.709, 17.1], [0.241, 0.989, 22.834], [7.974, 9.741, 21.078], [1.723, 8.451, 15.062], [6.986, 2.868, 14.7], [2.644, 0.974, 17.765], [5.197, 3.878, 11.281], [4.978, 8.64, 14.369], [9.578, 4.498, 12.117], [8.15, 7.948, 17.24], [5.686, 8.448, 12.543], [9.429, 5.928, 14.947], [1.208, 10.095, 12.781], [4.159, 0.893, 19.07], [7.771, 4.566, 15.362], [7.173, 5.72, 11.964], [2.966, 9.339, 13.539], [9.141, 6.532, 11.486], [10.444, 0.38, 15.082], [0.085, 2.272, 15.396], [6.588, 2.853, 17.181], [6.625, 10.094, 12.423], [7.451, 3.037, 12.366]]}, "structure_after_r2SCAN": {"cell_angstrom": [10.5, 10.5, 28.0], "elements": "Si O Si O O Si Si O Si O O O O Si O Si O O O O Si O Si O O Si Si Si O O O O Si O O Si O O O Si O O O Si O Si O O O O O O O Si Si O O O O O O O Si Si Si O Si O O Si O O Hf Hf Hf Hf Hf O O O Hf Hf O Hf Hf O O O O O O Hf O O O O O O Hf Hf O Hf O O O O O O Hf O O O Hf O Hf O Hf Hf O O O O O Hf O Hf O O O O O Hf Hf O Hf Hf O O O O O O O O O Zr Mg O O O Zr Mg Mg O O O O Mg Zr O Zr O O O", "tags": "11110010100100000000010111100001010100101010001010110011000111111111001122212222211122112112121211111212111212122212112122121212122112212111212211111111111111111111", "positions_angstrom": [[7.882, 5.157, 8.615], [2.809, 4.212, 10.344], [3.938, 2.556, 13.656], [7.104, 6.888, 16.954], [0.617, 8.298, 5.596], [5.634, 7.336, 8.277], [6.882, 4.624, 11.248], [6.863, 6.361, 8.726], [0.209, 0.8, 11.61], [8.092, 10.269, 7.672], [0.619, 5.64, 5.732], [4.983, 8.146, 9.502], [3.835, 1.949, 5.106], [0.667, 4.243, 6.562], [4.625, 6.351, 7.451], [8.202, 0.136, 6.078], [4.425, 3.103, 7.347], [7.179, 9.641, 5.266], [0.771, 4.534, 8.16], [8.822, 2.155, 8.306], [4.677, 1.736, 8.186], [9.292, 6.007, 8.617], [8.435, 2.931, 6.94], [2.375, 9.085, 9.64], [3.279, 5.498, 15.127], [2.291, 5.588, 10.99], [4.04, 3.222, 10.696], [1.352, 7.004, 6.192], [7.817, 1.752, 5.955], [5.42, 7.312, 5.104], [9.778, 3.491, 6.24], [9.413, 10.514, 12.334], [3.579, 0.453, 5.749], [7.774, 8.604, 11.483], [2.006, 3.444, 6.129], [3.608, 8.333, 10.372], [9.753, 10.49, 5.597], [1.272, 7.04, 7.825], [3.254, 6.777, 10.596], [5.799, 8.831, 5.671], [4.07, 8.997, 11.756], [2.869, 7.014, 5.643], [3.757, 2.461, 12.068], [7.788, 0.97, 8.721], [6.238, 1.427, 8.51], [0.658, 9.84, 6.094], [10.188, 7.672, 12.917], [2.009, 0.063, 5.539], [10.281, 8.312, 9.884], [0.725, 9.852, 7.703], [7.922, 0.528, 10.277], [7.316, 1.562, 15.153], [3.978, 0.544, 7.327], [3.627, 3.347, 5.952], [2.208, 4.956, 14.093], [0.441, 10.87, 10.076], [5.976, 8.555, 7.264], [4.214, 4.76, 5.353], [7.401, 4.099, 7.463], [2.469, 3.259, 14.106], [2.286, 5.493, 12.587], [4.029, 2.019, 9.625], [9.287, 3.55, 12.324], [0.424, 5.989, 8.744], [7.9, 10.224, 11.706], [7.834, 4.292, 9.959], [0.801, 9.452, 9.31], [0.677, 5.006, 14.603], [4.566, 9.791, 5.188], [4.319, 6.324, 5.848], [10.257, 2.396, 11.64], [0.843, 5.972, 10.312], [7.292, 5.106, 21.004], [9.879, 3.352, 22.102], [4.629, 10.355, 22.095], [2.981, 4.926, 17.062], [9.882, 10.352, 22.1], [8.732, 1.606, 22.528], [5.883, 6.853, 20.519], [3.161, 6.854, 20.714], [2.045, 5.106, 21.006], [5.811, 6.916, 18.466], [4.092, 3.212, 16.966], [10.858, 3.284, 18.476], [9.878, 6.851, 22.101], [5.923, 5.108, 22.478], [4.572, 5.332, 18.203], [1.817, 5.038, 18.826], [0.673, 8.607, 22.468], [5.236, 3.419, 14.059], [4.336, 10.45, 16.572], [2.046, 8.606, 20.998], [9.25, 8.608, 15.097], [8.731, 5.106, 22.53], [4.503, 8.411, 18.042], [0.672, 5.101, 22.476], [1.813, 8.668, 18.794], [1.722, 1.671, 18.922], [2.806, 8.852, 16.844], [10.7, 9.602, 14.129], [7.019, 1.566, 18.704], [7.294, 8.6, 21.0], [2.047, 6.908, 16.98], [3.158, 3.357, 20.718], [4.05, 1.022, 14.154], [9.276, 3.132, 13.89], [9.405, 10.404, 17.004], [0.634, 3.348, 20.52], [5.544, 3.295, 18.343], [8.413, 6.851, 20.708], [1.742, 10.5, 17.012], [5.88, 3.363, 20.519], [7.296, 1.605, 21.0], [3.158, 10.356, 20.707], [10.876, 10.414, 18.46], [5.922, 1.607, 22.467], [8.228, 1.491, 17.111], [5.575, 10.27, 18.344], [8.732, 8.598, 22.528], [9.776, 5.031, 18.571], [8.408, 3.357, 20.713], [3.482, 8.609, 22.525], [6.887, 10.132, 16.725], [4.629, 3.357, 22.104], [7.008, 8.66, 18.887], [2.043, 1.605, 21.0], [9.469, 3.172, 16.622], [3.482, 1.604, 22.526], [9.825, 8.5, 18.539], [0.631, 10.356, 20.514], [5.923, 8.606, 22.471], [5.742, 10.565, 14.973], [8.273, 5.155, 17.172], [3.482, 5.108, 22.535], [4.631, 6.856, 22.104], [0.536, 6.814, 18.359], [5.881, 10.351, 20.512], [9.697, 6.689, 16.731], [9.678, 1.668, 18.669], [7.029, 5.094, 18.868], [0.638, 6.85, 20.521], [1.556, 3.344, 16.788], [0.672, 1.6, 22.474], [8.405, 10.352, 20.718], [1.987, 9.0, 14.787], [7.194, 3.483, 14.582], [3.075, 1.532, 17.41], [5.381, 4.134, 10.853], [5.182, 8.903, 14.258], [9.635, 5.062, 11.984], [8.495, 8.526, 17.011], [5.918, 8.545, 12.46], [9.711, 6.492, 14.666], [1.365, 10.635, 12.547], [4.581, 1.48, 18.721], [8.114, 5.198, 15.076], [7.109, 6.132, 11.733], [3.192, 9.82, 13.328], [9.27, 7.096, 11.358], [10.711, 0.97, 14.851], [0.388, 2.87, 15.137], [6.909, 3.514, 16.79], [6.727, 10.522, 12.762], [7.568, 3.491, 12.28]]}, "run_times": ["melt and quench of 2 cells with the learned potential PET-MAD, 64 runs (164 atoms): 2,145 to 4,724 s each on 4 vCPUs (AMD EPYC, Intel Xeon).", "r²SCAN relaxation, 127 runs (164 atoms): 98 to 1,416 s each on 16 vCPUs (AMD EPYC, Intel Xeon).", "HSE06 single point, 4 runs (164 atoms): 370 to 740 s each on 16 vCPUs (AMD EPYC, Intel Xeon)."]}